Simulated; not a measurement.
{"formula": "LaMgCrSnO6", "space_group": "Pc", "property": "magnetic ordering temperature, exchange couplings and magnons", "method": {"name": "r²SCAN+U (U = 1 eV on Cr) fit to collinear orders' energies, with a classical Monte Carlo", "program": "The DFT code and UppASD 6.0.2", "known_error": "On oxides and fluorides with a U it was mostly too low, and came within a quarter of the measured ordering temperature for 7 of 9 in our first test but only 1 of 11 in a second, where it gave 0.1 to 2 times the measured one, and it was far too high for a ferromagnetic iodide."}, "notes": ["These values belong to the calculated collinear order, which may well not be the real one, and another order would have others.", "The couplings are from the energies of collinear orders, with the relaxed crystal held. 21 runs were made, in cells of up to 40 atoms. The k-meshes have 18 to 36 points.", "The Curie–Weiss temperature is much rougher than an ordering temperature, and can have the wrong sign where couplings compete.", "A coupling's neighbours are the number of such pairs that an atom of its first site has, on average.", "With the same couplings, quantum spins S would have mean-field and Curie–Weiss temperatures (S + 1)/S times as large as these classical ones.", "With a U the couplings and magnons may still be too strong. Classical spins order too low, which can hide that in the temperature.", "The values leave out spin–orbit coupling.", "The remaining notes are on the crystal's structure and ground state.", "In our tests on oxides, the gap in r²SCAN with a U missed measured ones by 0.5 eV on average, and was about as often too wide as too narrow.", "r²SCAN+U can choose the wrong magnetic order, or give one to a crystal that really has none."], "caution": "The crystal's structure or ground state is in some doubt; see the notes after the results.", "structure": {"cell": {"a": 5.387, "b": 5.569, "c": 9.408, "beta": 124.41}, "sites": [["La", "2a", 0, 0.2139, 0], ["Mg", "2a", 0.4596, 0.3095, 0.5002], ["Cr", "2a", 0.2392, 0.2512, 0.7489], ["Sn", "2a", 0.7409, 0.2491, 0.2526], ["O", "2a", 0.0301, 0.4744, 0.8101], ["O", "2a", 0.1163, 0.0524, 0.3125], ["O", "2a", 0.3989, 0.4826, 0.187], ["O", "2a", 0.4849, 0.0584, 0.6874], ["O", "2a", 0.5736, 0.3038, 0.9952], ["O", "2a", 0.8531, 0.2242, 0.5032]], "relaxed_in": "r²SCAN+U (U = 1 eV on Cr)", "starting_structure": "a calculated one from the Alexandria database"}, "values": {"curie_temperature_K": 7.0, "mean_field_temperature_K": 11, "curie_weiss_temperature_K": 11, "model_keeps_the_order": true, "magnon_bandwidth_meV": 3.7, "spin_wave_stiffness_meV_Å2": 5.0, "exchange_stiffness_pJ_per_m": 0.05, "mean_spins_with_what_they_induce_μB": {"Cr": 3.0}, "chief_couplings": [{"pair": "Cr–Cr", "distance_Å": 5.39, "neighbours": 2, "J_meV": 0.23}, {"pair": "Cr–Cr", "distance_Å": 5.47, "neighbours": 2, "J_meV": 0.55}, {"pair": "Cr–Cr", "distance_Å": 5.47, "neighbours": 2, "J_meV": 0.4}, {"pair": "Cr–Cr", "distance_Å": 5.5, "neighbours": 2, "J_meV": 0.56}, {"pair": "Cr–Cr", "distance_Å": 5.5, "neighbours": 2, "J_meV": -0.12}, {"pair": "Cr–Cr", "distance_Å": 5.57, "neighbours": 2, "J_meV": -0.12}, {"pair": "Cr–Cr", "distance_Å": 7.76, "neighbours": 2, "J_meV": -0.05}, {"pair": "Cr–Cr", "distance_Å": 7.76, "neighbours": 2, "J_meV": -0.02}, {"pair": "Cr–Cr", "distance_Å": 9.41, "neighbours": 2, "J_meV": 0.0}]}, "ground_state": {"method": "r²SCAN+U", "program": "dft", "energy_above_hull_meV_per_atom": 136, "magnetic_order": "ferromagnetic", "kind_of_order_is_decided_in_this_method": false}, "notes_on_the_results": {"notes": ["They are fitted to E = −Σ J e·e over pairs of unit vectors, so a positive J favours parallel spins. There are 9 couplings, out to 9.4 Å, which take in those of longer bonds. The fit has no separate term for 3 bonds within that reach, the shortest at 7.75 Å, so their couplings are either missing or taken in by others. The fit misses the energies by 0.00 meV per spin, where those energies span 2.8 meV per spin.", "All of one atom's couplings add up to: Cr +2.86 meV.", "In the model this order is stable against every small turn, so no spiral, canting or other order lies lower.", "The magnons are from linear spin-wave theory without anisotropy. Their stiffness is the geometric mean of three principal values that run from 1.0 to 15 meV Å².", "The remaining notes are on the crystal's structure and ground state.", "The magnetic order is undecided, since the lowest states are too close to rank with confidence.", "The gap depends on the order: in r²SCAN+U and on the same k-points, another state, with opposed spins and no net moment, has a gap that is 0.26 eV wider."]}, "run_times": {"this_property": ["r²SCAN+U single point, 20 runs (spin-polarised): from 12 s (20 atoms, 36 k-points) to 30 s (40 atoms, 24 k-points) on 16 vCPUs (AMD EPYC), summing to 6.3 min.", "r²SCAN+U single point (20 atoms, 36 k-points, spin-polarised): 26 s on 4 vCPUs (AMD EPYC).", "UppASD, classical Heisenberg Monte Carlo temperature scan with the model's ground state and spin waves (2 spins and 18 couplings per cell, supercells of some thousands of spins): 22 s on 16 vCPUs (AMD EPYC).", "Together these used 1.8 vCPU-hours."]}}